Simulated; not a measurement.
{"series": "added HF, on Ge(100)-(2×1), with one H on each dimer atom", "what_changes": "the coverage", "about": "These values are gathered from the members' own records, and the series may have further members that aren't given here. A pair of members is compared in the methods that have both. The methods disagree on it if two put it in opposite orders, each by more than any stated margin, and it's otherwise too close to tell if one is within that margin. Signs are counted likewise. A percentage is null where the mean size is within the margin. Agreement between methods doesn't show that they're right.", "quantities": [{"quantity": "the mean energy of HF(g) → HF(surface, split or whole), in eV", "methods_and_checks": ["r²SCAN+rVV10, on the lowest structures that a search on learned potentials and DFT's relaxations found. A mean or a change counts from the starting surface. RPBE, rev-vdW-DF2 and HSE06 are single points on the r²SCAN+rVV10 structures and lattice, and of those only rev-vdW-DF2 has dispersion. The cell keeps the untreated lattice, so a modified layer can be strained. Energies have no zero-point, thermal or spin–orbit terms, and none is a barrier. Against measurements, r²SCAN+rVV10 overbound atoms on metals by a mean 12% of their bonds (28% for halogens), where RPBE erred by 5%, and its shifts of levels were off by 38%. Both missed our marks. No binding energy was checked on a semiconductor."], "members": [{"member": "0.8 per nm², or 1/8 for each (1×1) cell of the unreconstructed face", "note": "Back bonds broken in the cell: 1. Added atoms that lie beneath a neighbour: 0. Still whole: 0 of the 1 HF.", "r²SCAN+rVV10": -0.39, "RPBE": -0.02, "rev-vdW-DF2": -0.3, "HSE06": -0.11}, {"member": "1.6 per nm², or 1/4 for each (1×1) cell of the unreconstructed face", "note": "Back bonds broken in the cell: 2. Added atoms that lie beneath a neighbour: 0. Still whole: 0 of the 2 HF.", "r²SCAN+rVV10": -0.55, "RPBE": -0.12, "rev-vdW-DF2": -0.43, "HSE06": -0.26}, {"member": "2.3 per nm², or 3/8 for each (1×1) cell of the unreconstructed face", "note": "Back bonds broken in the cell: 2. Added atoms that lie beneath a neighbour: 0. Still whole: 1 of the 3 HF.", "r²SCAN+rVV10": -0.52, "RPBE": -0.1, "rev-vdW-DF2": -0.41, "HSE06": -0.26}, {"member": "3.1 per nm², or 1/2 for each (1×1) cell of the unreconstructed face", "note": "Back bonds broken in the cell: 2. Added atoms that lie beneath a neighbour, other than H on N, O or a halogen: 0. Still whole: 2 of the 4 HF.", "r²SCAN+rVV10": -0.5, "RPBE": -0.16, "rev-vdW-DF2": -0.42, "HSE06": -0.29}, {"member": "4.7 per nm², or 3/4 for each (1×1) cell of the unreconstructed face", "note": "Back bonds broken in the cell: 2. Added atoms that lie beneath a neighbour, other than H on N, O or a halogen: 0. Still whole: 4 of the 6 HF.", "r²SCAN+rVV10": -0.5, "RPBE": -0.19, "rev-vdW-DF2": -0.43, "HSE06": -0.32}], "agreement": {"margin": 0.03, "all methods": {"on_each_member's_sign": {"agree": 4, "disagree": 0, "too_close_to_tell": 1}, "on_each_pair's_order": {"agree": 4, "disagree": 2, "too_close_to_tell": 4}}, "RPBE against r²SCAN+rVV10": {"on_each_member's_sign": {"agree": 4, "disagree": 0, "too_close_to_tell": 1}, "on_each_pair's_order": {"agree": 4, "disagree": 2, "too_close_to_tell": 4}, "mean_difference": 0.374, "mean_absolute_difference_as_percent_of_the_mean_size": 76.0, "mean_absolute_difference_in_changes_between_members_as_percent_of_their_mean_size": 94.1}, "rev-vdW-DF2 against r²SCAN+rVV10": {"on_each_member's_sign": {"agree": 5, "disagree": 0}, "on_each_pair's_order": {"agree": 4, "disagree": 0, "too_close_to_tell": 6}, "mean_difference": 0.094, "mean_absolute_difference_as_percent_of_the_mean_size": 19.1, "mean_absolute_difference_in_changes_between_members_as_percent_of_their_mean_size": 38.2}, "HSE06 against r²SCAN+rVV10": {"on_each_member's_sign": {"agree": 5, "disagree": 0}, "on_each_pair's_order": {"agree": 4, "disagree": 1, "too_close_to_tell": 5}, "mean_difference": 0.244, "mean_absolute_difference_as_percent_of_the_mean_size": 49.6, "mean_absolute_difference_in_changes_between_members_as_percent_of_their_mean_size": 85.3}}}, {"quantity": "the rise of the vacuum level over the slab's inside, in eV", "methods_and_checks": ["r²SCAN+rVV10, on the lowest structures that a search on learned potentials and DFT's relaxations found. A mean or a change counts from the starting surface. RPBE, rev-vdW-DF2 and HSE06 are single points on the r²SCAN+rVV10 structures and lattice, and of those only rev-vdW-DF2 has dispersion. The cell keeps the untreated lattice, so a modified layer can be strained. Energies have no zero-point, thermal or spin–orbit terms, and none is a barrier. Against measurements, r²SCAN+rVV10 overbound atoms on metals by a mean 12% of their bonds (28% for halogens), where RPBE erred by 5%, and its shifts of levels were off by 38%. Both missed our marks. No binding energy was checked on a semiconductor. A rebuilt layer's shift of levels depends on the structure that its search ended in, which all the methods share. In 76 such layers a second search moved it by a mean 22% (0.24 eV) in r²SCAN+rVV10, and by up to 2 eV, with a change of sign. It moved 78 plain overlayers' shifts by a mean 4%, and seven of those by 0.05 to 0.5 eV."], "members": [{"member": "0.8 per nm², or 1/8 for each (1×1) cell of the unreconstructed face", "r²SCAN+rVV10": 0.29, "RPBE": 0.27, "rev-vdW-DF2": 0.27, "HSE06": 0.31}, {"member": "1.6 per nm², or 1/4 for each (1×1) cell of the unreconstructed face", "r²SCAN+rVV10": 0.36, "RPBE": 0.33, "rev-vdW-DF2": 0.34, "HSE06": 0.38}, {"member": "2.3 per nm², or 3/8 for each (1×1) cell of the unreconstructed face", "r²SCAN+rVV10": 0.47, "RPBE": 0.44, "rev-vdW-DF2": 0.45, "HSE06": 0.49}, {"member": "3.1 per nm², or 1/2 for each (1×1) cell of the unreconstructed face", "r²SCAN+rVV10": 0.61, "RPBE": 0.57, "rev-vdW-DF2": 0.58, "HSE06": 0.63}, {"member": "4.7 per nm², or 3/4 for each (1×1) cell of the unreconstructed face", "r²SCAN+rVV10": 0.7, "RPBE": 0.65, "rev-vdW-DF2": 0.66, "HSE06": 0.72}], "agreement": {"margin": 0.03, "all methods": {"on_each_member's_sign": {"agree": 5, "disagree": 0}, "on_each_pair's_order": {"agree": 10, "disagree": 0}}, "RPBE against r²SCAN+rVV10": {"on_each_member's_sign": {"agree": 5, "disagree": 0}, "on_each_pair's_order": {"agree": 10, "disagree": 0}, "mean_difference": -0.034, "mean_absolute_difference_as_percent_of_the_mean_size": 7.0, "mean_absolute_difference_in_changes_between_members_as_percent_of_their_mean_size": 6.5}, "rev-vdW-DF2 against r²SCAN+rVV10": {"on_each_member's_sign": {"agree": 5, "disagree": 0}, "on_each_pair's_order": {"agree": 10, "disagree": 0}, "mean_difference": -0.026, "mean_absolute_difference_as_percent_of_the_mean_size": 5.3, "mean_absolute_difference_in_changes_between_members_as_percent_of_their_mean_size": 4.7}, "HSE06 against r²SCAN+rVV10": {"on_each_member's_sign": {"agree": 5, "disagree": 0}, "on_each_pair's_order": {"agree": 10, "disagree": 0}, "mean_difference": 0.02, "mean_absolute_difference_as_percent_of_the_mean_size": 4.1, "mean_absolute_difference_in_changes_between_members_as_percent_of_their_mean_size": 0.0}}}, {"quantity": "the energy to take off GeF₂(g), in eV", "methods_and_checks": ["r²SCAN+rVV10. Each value is one local removal from the lowest structure that a search found, with ligands from within 5 Å. What stays behind was only relaxed, so a value is an upper bound, and can jump by several eV between members with the atom that was within reach and how well its hole heals. All the methods share those structures, so their agreement doesn't make such a jump a trend in etching. None has been checked against a measurement. RPBE, rev-vdW-DF2 and HSE06 are single points on the r²SCAN+rVV10 structures and lattice, and of those only rev-vdW-DF2 has dispersion. The cell keeps the untreated lattice, so a modified layer can be strained. Energies have no zero-point, thermal or spin–orbit terms, and none is a barrier."], "members": [{"member": "1.6 per nm², or 1/4 for each (1×1) cell of the unreconstructed face", "note": "Bonds cut: 2 Ge–Ge. It had 2 of its 2 ligands already.", "r²SCAN+rVV10": 2.58, "RPBE": 1.18, "rev-vdW-DF2": 1.81, "HSE06": 2.22}, {"member": "2.3 per nm², or 3/8 for each (1×1) cell of the unreconstructed face", "note": "Bonds cut: 2 Ge–Ge, 2 Ge–H, 1 F–H and 1 Ge–F. It had none of its 2 ligands, and took 2 from other atoms.", "r²SCAN+rVV10": 1.46, "RPBE": 0.48, "rev-vdW-DF2": 1.1, "HSE06": 1.06}], "agreement": {"margin": 0.03, "all methods": {"on_each_member's_sign": {"agree": 2, "disagree": 0}, "on_each_pair's_order": {"agree": 1, "disagree": 0}}, "RPBE against r²SCAN+rVV10": {"on_each_member's_sign": {"agree": 2, "disagree": 0}, "on_each_pair's_order": {"agree": 1, "disagree": 0}, "mean_difference": -1.19, "mean_absolute_difference_as_percent_of_the_mean_size": 58.9, "mean_absolute_difference_in_changes_between_members_as_percent_of_their_mean_size": 37.5}, "rev-vdW-DF2 against r²SCAN+rVV10": {"on_each_member's_sign": {"agree": 2, "disagree": 0}, "on_each_pair's_order": {"agree": 1, "disagree": 0}, "mean_difference": -0.565, "mean_absolute_difference_as_percent_of_the_mean_size": 28.0, "mean_absolute_difference_in_changes_between_members_as_percent_of_their_mean_size": 36.6}, "HSE06 against r²SCAN+rVV10": {"on_each_member's_sign": {"agree": 2, "disagree": 0}, "on_each_pair's_order": {"agree": 1, "disagree": 0}, "mean_difference": -0.38, "mean_absolute_difference_as_percent_of_the_mean_size": 18.8, "mean_absolute_difference_in_changes_between_members_as_percent_of_their_mean_size": 3.6}}}]}